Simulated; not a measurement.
{"formula": "LaRhIrGe2", "space_group": "P4/nmm", "property": "surface energy and work function", "of": {"face": "(1 0 1)", "terminations": ["2 La, with RhGe at 0.99 Å beneath it as cut", "RhGe, with IrGe at 0.50 Å beneath it as cut"]}, "method": {"name": "r²SCAN on a slab", "program": "dft", "known_error": "In our r²SCAN tests, work functions were 0.2 eV too low on average and up to 0.7 (37 faces of 16 crystals), and five elements' mean surface energies within 21% of measurement; compounds' are untested."}, "notes": ["The surface stress is rough: in our test on one face of a metal, it went from 0.8 to 1.9 N/m with the mesh and the thickness.", "The cut breaks 17.0 La–Ge (3.27 to 3.31 Å), 8.5 La–Ir (3.27 Å), 8.5 La–Rh (3.36 Å), 4.2 Ir–Ge (2.51 Å), 4.2 Rh–Ge (2.51 Å) and 4.2 Rh–Rh (3.05 Å) bonds per nm², for the two new faces together.", "The slab's two sides differ, so its energy and stress are their means, and any pair of numbers is in the order of the terminations.", "The slab is bare and stoichiometric. A learned potential (PET-OMat) chose its cut and starting positions, from which r²SCAN relaxed it, with its middle held. A reconstruction may have been missed, and no other thickness was tried.", "The values leave out spin–orbit coupling."], "values": {"mean_surface_energy_J_per_m2": 1.42, "work_function_eV": [2.26, 4.84], "mean_tensile_surface_stress_averaged_over_directions_N_per_m": 1.3, "outer_atoms_move_out_from_slab_middle_A": [{"La": -0.32}, {"Rh": -0.44, "Ge": 0.0}]}, "structure": {"origin_choice": 2, "cell": {"a": 4.312, "c": 10.061}, "sites": [["La", "2c", 0.25, 0.25, 0.2562], ["Rh", "2a", 0.75, 0.25, 0], ["Ir", "2c", 0.25, 0.25, 0.6274], ["Ge", "2b", 0.75, 0.25, 0.5], ["Ge", "2c", 0.25, 0.25, 0.8729]], "relaxed_in": "r²SCAN", "starting_structure": "a calculated one from the Open Quantum Materials Database", "slab": {"atoms": 30, "thickness_A": 11.9, "surface_cell": {"a": 4.31, "b": 10.95, "gamma": 90.0}}}, "ground_state": {"method": "r²SCAN", "program": "dft", "energy_above_hull_meV_per_atom": 0, "magnetic_order": "none"}, "notes_on_the_results": {"notes": ["Another cut of this face gives 1.39 J/m²."]}, "run_times": {"this_property": ["The learned potential PET-OMat, first guess at the structure, which DFT may not use (10 atoms): 8 s on 4 vCPUs (Intel Xeon).", "The learned potential PET-OMat, screening and relaxations of candidate slabs, 4 runs (at most 112 atoms): from 42 s (1 face) to 4.4 min (13 faces) on 16 vCPUs (AMD EPYC), summing to 6.9 min.", "r²SCAN relaxation in a fixed cell, 5 runs (cell with vacuum): from 17 s (20 atoms, 81 k-points, 4 steps) to 1.7 min (30 atoms, 36 k-points, 7 steps) on 16 vCPUs, summing to 4.3 min.", "r²SCAN single point, 9 runs: from 10 s (10 atoms, 1,183 k-points) to 86 s (30 atoms, 65 k-points, cell with vacuum) on 16 vCPUs, summing to 4.5 min.", "Together these used 4.2 vCPU-hours.", "These runs were for 5 cuts of its faces together."]}}